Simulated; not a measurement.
{"formula": "C4H2N5NaO", "space_group": "P2_1/c", "property": "band gap under pressure", "method": {"name": "r²SCAN+rVV10, from cells of slightly less and more volume with the shape and atoms relaxed, at 0 K", "program": "dft", "known_error": "In our tests of r²SCAN on nine mostly stiff crystals without moments, the gap's dE/d ln V was on average 1.0 eV from the measured one and its dE/dP 7 meV per GPa, though a soft crystal's error per GPa can be many times that."}, "notes": ["Its molecules, chains or layers are only weakly bound to one another, so the modulus, and any slope per GPa, is rough.", "The remaining notes are on the crystal's structure and ground state.", "The gap in r²SCAN+rVV10 is typically 20 to 30% too narrow, by our tests."], "caution": "Some of these results are doubtful; see the notes after them.", "values": {"gap_slope_with_pressure_meV_per_GPa": -63.7, "gap_slope_with_log_volume_eV": 1.14, "least_direct_gap_slope_with_log_volume_eV": 0.75, "hydrostatic_bulk_modulus_GPa": 17.8}, "structure": {"cell": {"a": 3.569, "b": 20.327, "c": 9.602, "beta": 97.94}, "sites": [["Na", "4e", 0.1497, 0.1215, 0.1951], ["C", "4e", 0.0269, 0.1306, 0.7035], ["C", "4e", 0.0873, 0.1263, 0.5622], ["C", "4e", 0.111, 0.0853, 0.8133], ["C", "4e", 0.2661, 0.0219, 0.8105], ["O", "4e", 0.3789, 0.6935, 0.3482], ["N", "4e", 0.0094, 0.113, 0.9303], ["N", "4e", 0.1231, 0.684, 0.7416], ["N", "4e", 0.1298, 0.6718, 0.6069], ["N", "4e", 0.1416, 0.1224, 0.4466], ["N", "4e", 0.3911, 0.5304, 0.3057], ["H", "4e", 0.3025, 0.7365, 0.3074], ["H", "4e", 0.3457, 0.6978, 0.4472]], "relaxed_in": "r²SCAN+rVV10", "starting_structure": "a measured one from the Crystallography Open Database"}, "ground_state": {"method": "r²SCAN+rVV10", "program": "dft", "energy_above_hull_meV_per_atom": 321, "band_gap_eV": 4.18, "magnetic_order": "none"}, "notes_on_the_results": {"notes": ["With 2% less and more volume (steps of 0.02 in ln V), and the shape and atoms relaxed, the pressure changes by +0.38 and −0.33 GPa, which is a bulk modulus of 17.8 GPa. Each 1% of volume changes a by 0.57%, b by 0.22% and c by 0.15%, and the angles too.", "The r²SCAN+rVV10 gap changes by −23 meV when squeezed and by +22 meV when stretched, so dE/d ln V is 1.14 eV and dE/dP is −63.7 meV per GPa.", "The least direct gap changes by −17 meV when squeezed and by +13 meV when stretched, so its dE/d ln V is 0.75 eV and its dE/dP is −41.8 meV per GPa.", "A slope of under 1 eV in the volume is within the method's error, so even its sign is unsure."]}, "run_times": {"this_property": ["r²SCAN+rVV10 relaxation in a fixed cell, 9 runs (52 atoms, 60 k-points): from 22 s (4 steps) to 3.6 min (5 steps) on 16 vCPUs, summing to 15 min.", "r²SCAN+rVV10 single point with band energies, 3 runs (52 atoms, 16 k-points): from 33 s to 43 s (both of those: bands at 49 k-points) on 16 vCPUs (Intel Xeon), summing to 1.9 min.", "Together these used 4.4 vCPU-hours."]}}